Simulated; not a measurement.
{"formula": "C10H10Li2O8S2", "space_group": "P2_1/c", "property": "band gap under pressure", "method": {"name": "r²SCAN+rVV10, from cells of slightly less and more volume with the shape and atoms relaxed, at 0 K", "program": "dft", "known_error": "In our tests of r²SCAN on nine mostly stiff crystals without moments, the gap's dE/d ln V was on average 1.0 eV from the measured one and its dE/dP 7 meV per GPa, though a soft crystal's error per GPa can be many times that."}, "notes": ["The remaining notes are on the crystal's structure and ground state.", "The gap in r²SCAN+rVV10 is typically 20 to 30% too narrow, by our tests."], "values": {"gap_slope_with_pressure_meV_per_GPa": null, "gap_slope_with_log_volume_eV": null, "least_direct_gap_slope_with_log_volume_eV": null, "hydrostatic_bulk_modulus_GPa": null}, "structure": {"cell": {"a": 10.733, "b": 7.766, "c": 7.928, "beta": 102.41}, "sites": [["Li", "4e", 0.0882, 0.1491, 0.2518], ["H", "4e", 0.1174, 0.6072, 0.9415], ["H", "4e", 0.1331, 0.046, 0.5718], ["H", "4e", 0.2781, 0.6681, 0.8163], ["H", "4e", 0.3204, 0.2477, 0.0391], ["H", "4e", 0.4992, 0.5667, 0.8413], ["C", "4e", 0.3343, 0.5852, 0.4265], ["C", "4e", 0.3566, 0.7471, 0.3697], ["C", "4e", 0.4162, 0.1993, 0.0498], ["C", "4e", 0.436, 0.0301, 0.9945], ["C", "4e", 0.4825, 0.6959, 0.883], ["O", "4e", 0.0947, 0.6717, 0.3523], ["O", "4e", 0.1347, 0.0155, 0.4534], ["O", "4e", 0.148, 0.1206, 0.7907], ["O", "4e", 0.1653, 0.031, 0.0886], ["S", "4e", 0.1742, 0.5218, 0.4156]], "relaxed_in": "r²SCAN+rVV10", "starting_structure": "a measured one from the Crystallography Open Database"}, "ground_state": {"method": "r²SCAN+rVV10", "program": "dft", "energy_above_hull_meV_per_atom": 151, "band_gap_eV": 3.13, "magnetic_order": "none"}, "notes_on_the_results": {"notes": ["Under pressure the cell's shape doesn't follow smoothly, so the numbers that follow may be far off, and don't count as results. With 2% less and more volume (steps of 0.02 in ln V), and the shape and atoms relaxed, the pressure changes by +0.47 and −0.44 GPa, which is a bulk modulus of 22.6 GPa. Each 1% of volume changes a by 0.41%, b by 0.41% and c by 0.40%, and the angles too. The r²SCAN+rVV10 gap changes by −33 meV when squeezed and by +33 meV when stretched, so dE/d ln V is 1.66 eV and dE/dP is −73.5 meV per GPa. The gap stays direct, so the least direct gap has nearly the same slope."]}, "run_times": {"this_property": ["r²SCAN+rVV10 relaxation in a fixed cell, 9 runs (64 atoms, 60 k-points): from 35 s (5 steps) to 74 s (8 steps) on 16 vCPUs, summing to 7.9 min.", "r²SCAN+rVV10 single point with band energies, 3 runs (64 atoms, 18 k-points): from 19 s (bands at 38 k-points) to 21 s (bands at 47 k-points) on 16 vCPUs (AMD EPYC), summing to 59 s.", "Together these used 2.4 vCPU-hours."]}}